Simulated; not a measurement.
{"material": "Pnma NiSi(001) on P-62m TaN(10-11)", "family": "joints between two conductors", "design": {"substrate": "TaN", "film": "NiSi", "fit": 1}, "method": "One abrupt interface between two stoichiometric slabs in vacuum, at 0 K, with the film strained to the substrate. Indices are on the axes of each space group's standard setting. Each crystal was relaxed beforehand in r²SCAN+rVV10 in VASP. The learned potential PET-MAD ranked its faces and endings, and with D3 chose the arrangement, and but for magnetic metals and some other magnets set the film's thinning and inner displacements and each slab's far face, which DFT holds as they are. r²SCAN+rVV10 in our DFT code (PAW, 480 eV, dipole correction) relaxed up to 6 Å on each side of the interface, and the same atoms of each slab alone, for up to three pairs of endings. The values are those of the pair with the highest work of separation less the cost of its two cuts, which is the potential's less what the bare slabs gain in DFT.", "check_against_measurements": {"summary": "The works were compared with published values for 30 pairs. The 6 pairs of solid elements, whose values rest on estimated surface energies, were 0.27 J/m² off (root mean square), but the 24 of a metal on a carbide, nitride or boride, mostly measured as liquid drops and then raised by 28% (the median by which the solid metals' calculated surface energies exceed their liquids' measured surface tensions), were 1.3 J/m² too high on average, and their differences hardly beat predicting none (1.15 against 1.26 J/m²). The work functions of 41 faces, nearly all of elements, were 0.31 eV off, and 0.11 eV too low on average. Works between other compounds, and the distance, are unchecked. About a fifth of the library was added after this comparison: most of its magnets, ordered alloys and semimetals, every crystal of over 24 atoms, and those with Pr, Nd or a noble gas.", "properties": {"work of separation": {"bar": "missed, with an error in a change of 1.18 J/m², against a bar of 0.45 and 1.44 for predicting no change", "least_change_taken_as_resolved": "1.45 J/m²"}, "contact potential": {"bar": "missed, with an error in a change of 0.41 eV, against a bar of 0.30 and 0.82 for predicting no change", "least_change_taken_as_resolved": "0.45 eV"}}}, "warnings": ["Nothing tests how far the two crystals would react in time, or whether this interface could be grown. Other faces, endings or oxygen contents can give very different values."], "caution": "Some of these results are doubtful; see the notes after them.", "substrate": {"formula": "TaN", "space_group": "P-62m", "lattice_lengths_A": [5.193, 5.193, 2.905], "face": "(10-11)", "cells_in_the_ending": 1, "outer_planes_before_relaxing": "N, Ta at 0.6 Å, TaN at 1.0 Å, Ta at 1.4 Å", "on_the_relaxed_bare_face": "each element's outermost atom lies at a depth of 0.0 Å for N and 0.6 Å for Ta", "bare_work_function_eV": 4.09}, "film": {"formula": "NiSi", "space_group": "Pnma", "lattice_lengths_A": [5.109, 3.329, 5.567], "face": "(001)", "cells_in_the_ending": 1, "outer_planes_before_relaxing": "Si, Ni at 0.6 Å, Ni at 1.3 Å, Si at 1.9 Å", "on_the_relaxed_bare_face": "each element's outermost atom lies at a depth of 0.0 Å for Si and 0.5 Å for Ni", "note": "The lattice lengths are the unstrained crystal's, and the bare levels the strained film's.", "bare_work_function_eV": 4.46}, "fit": "6 cells of NiSi(001) on 4 of TaN(10-11), with [010] along [1-210], in 111.2 Å² and 240 atoms; the film is strained by +4.8% and +4.0% in the plane and −5.5% along its normal", "values": {"work_of_separation_J_per_m2": 2.73, "shortest_distance_across_A": 1.89, "contact_potential_eV": 0.37}, "standard_errors": {}, "definitions": {"work_of_separation_J_per_m2": "The energy to part the interface into two relaxed slabs, with the film still strained.", "shortest_distance_across_A": "The shortest distance between an atom of the substrate and one of the film.", "contact_potential_eV": "The film's work function less the substrate's, on the bare faces that join."}, "search": ["the learned potential PET-MAD, with D3's dispersion, relaxed 32 placings, and has a work of separation of 2.84 J/m² for this one", "TaN ends, before relaxing and in one cell of its face, in N, Ta at 0.6 Å, TaN at 1.0 Å, Ta at 1.4 Å", "NiSi ends, before relaxing and in one cell of its face, in Si, Ni at 0.6 Å, Ni at 1.3 Å, Si at 1.9 Å"], "other_endings": [], "bonding": "shortest distance across 1.89 Å (Ni–N, the film's atom first); contacts within 1.17 times their covalent radii and 0.7 Å of both atoms' shortest: Ni–N 4.5 per nm² at 1.89–2.18 Å, Si–Ta 13.5 per nm² at 2.51–3.21 Å, Ni–Ta 8.1 per nm² at 2.59–3.26 Å", "structure": {"cell_A": [[-10.385, 0.0, 0.0], [0.0, -10.707, 0.0], [0.0, 0.0, 38.4]], "symbols": "N Ta Ta N Ta N N Ta Ta N Ta N N Ta Ta N Ta N N Ta Ta N Ta N N Ta Ta N Ta N N Ta Ta N Ta N N Ta Ta N Ta N N Ta Ta N Ta N N Ta Ta N Ta N N Ta Ta N Ta N N Ta Ta N Ta N N Ta Ta N Ta N N Ta Ta N Ta N N Ta Ta N Ta N N Ta Ta N Ta N N Ta Ta N Ta N N Ta Ta N Ta N N Ta Ta N Ta N N Ta Ta N Ta N N Ta Ta N Ta N Si Ni Ni Si Si Ni Ni Si Si Ni Ni Si Si Ni Ni Si Si Ni Ni Si Si Ni Ni Si Si Ni Ni Si Si Ni Ni Si Si Ni Ni Si Si Ni Ni Si Si Ni Ni Si Si Ni Ni Si Si Ni Ni Si Si Ni Ni Si Si Ni Ni Si Si Ni Ni Si Si Ni Ni Si Si Ni Ni Si Si Ni Ni Si Si Ni Ni Si Si Ni Ni Si Si Ni Ni Si Si Ni Ni Si Si Ni Ni Si Si Ni Ni Si Si Ni Ni Si Si Ni Ni Si Si Ni Ni Si Si Ni Ni Si Si Ni Ni Si", "substrate_atoms": 120, "positions_from_the_learned_potential_A": [[-1.62, -0.64, 7.07], [-2.56, -2.28, 7.67], [-5.2, -4.51, 7.95], [-7.19, -4.34, 7.86], [-5.17, -0.99, 8.32], [-4.2, -2.96, 8.87], [-1.59, -2.11, 9.44], [-2.6, -3.94, 9.97], [-2.61, -0.6, 10.36], [-4.63, -0.63, 10.37], [-5.19, -2.67, 10.77], [-4.18, -4.5, 11.33], [-6.78, -3.67, 11.86], [-5.19, -0.15, 12.41], [-2.6, -2.2, 12.82], [-4.64, -2.2, 12.82], [-5.2, -4.25, 13.23], [-1.59, -0.72, 13.76], [-6.79, -5.25, 14.32], [-5.19, -1.73, 14.87], [-2.61, -3.78, 15.25], [-4.63, -3.78, 15.28], [-2.59, -0.47, 15.66], [-1.58, -2.31, 16.16], [-4.21, -1.45, 16.77], [-5.21, -3.36, 17.35], [-7.86, -5.37, 17.85], [-1.99, -0.03, 17.65], [-2.61, -2.08, 18.02], [-6.87, -3.81, 18.5], [-9.41, -6.0, 7.07], [-10.35, -7.64, 7.67], [-2.6, -9.87, 7.95], [-4.59, -9.69, 7.86], [-2.57, -6.35, 8.32], [-1.61, -8.31, 8.87], [-9.37, -7.46, 9.44], [-0.0, -9.29, 9.97], [-0.01, -5.96, 10.36], [-2.04, -5.98, 10.37], [-2.59, -8.03, 10.77], [-1.58, -9.85, 11.33], [-4.18, -9.02, 11.86], [-2.6, -5.51, 12.41], [-0.0, -7.55, 12.82], [-2.04, -7.55, 12.82], [-2.6, -9.59, 13.23], [-9.37, -6.08, 13.76], [-4.18, -10.6, 14.31], [-2.6, -7.08, 14.88], [-0.0, -9.11, 15.29], [-2.02, -9.12, 15.28], [-0.0, -5.81, 15.66], [-9.4, -7.63, 16.24], [-1.61, -6.79, 16.76], [-2.61, -8.74, 17.34], [-5.31, -0.01, 17.75], [-9.83, -5.31, 17.64], [-0.03, -7.3, 18.14], [-4.3, -9.21, 18.46], [-6.82, -0.64, 7.07], [-7.75, -2.28, 7.67], [-0.0, -4.51, 7.95], [-2.0, -4.34, 7.86], [-10.36, -0.99, 8.32], [-9.4, -2.96, 8.87], [-6.78, -2.11, 9.44], [-7.79, -3.94, 9.97], [-7.8, -0.6, 10.36], [-9.83, -0.63, 10.37], [-10.38, -2.67, 10.77], [-9.37, -4.5, 11.33], [-1.58, -3.67, 11.86], [-0.0, -0.15, 12.41], [-7.79, -2.2, 12.82], [-9.83, -2.2, 12.82], [-0.0, -4.24, 13.23], [-6.78, -0.72, 13.76], [-1.59, -5.25, 14.31], [-0.01, -1.72, 14.85], [-7.79, -3.77, 15.26], [-9.8, -3.76, 15.25], [-7.81, -0.45, 15.62], [-6.78, -2.3, 16.18], [-9.42, -1.41, 16.73], [-0.0, -3.32, 17.29], [-2.68, -5.37, 17.81], [-7.3, -10.68, 17.6], [-7.79, -1.99, 18.02], [-1.61, -3.82, 18.42], [-4.22, -6.0, 7.07], [-5.15, -7.64, 7.67], [-7.79, -9.87, 7.95], [-9.79, -9.69, 7.86], [-7.77, -6.35, 8.32], [-6.8, -8.31, 8.87], [-4.18, -7.46, 9.44], [-5.2, -9.29, 9.97], [-5.2, -5.96, 10.36], [-7.23, -5.98, 10.37], [-7.79, -8.03, 10.77], [-6.77, -9.85, 11.33], [-9.37, -9.02, 11.86], [-7.79, -5.51, 12.41], [-5.19, -7.55, 12.82], [-7.23, -7.55, 12.82], [-7.79, -9.59, 13.22], [-4.18, -6.08, 13.77], [-9.39, -10.58, 14.3], [-7.8, -7.08, 14.88], [-5.21, -9.13, 15.26], [-7.23, -9.11, 15.26], [-5.2, -5.84, 15.67], [-4.2, -7.68, 16.22], [-6.83, -6.81, 16.8], [-7.87, -8.71, 17.3], [-0.01, -10.66, 17.84], [-4.66, -5.38, 17.63], [-5.24, -7.39, 18.12], [-9.41, -9.07, 18.7], [-6.01, -4.54, 31.33], [-4.28, -6.02, 31.26], [-4.28, -8.74, 30.63], [-6.01, -7.15, 30.27], [-4.28, -5.21, 29.13], [-6.01, -3.57, 28.77], [-6.01, -6.28, 28.06], [-4.28, -7.97, 27.58], [-6.01, -4.51, 26.6], [-4.28, -6.2, 26.13], [-4.28, -8.88, 25.43], [-6.01, -7.18, 24.96], [-4.25, -5.3, 23.99], [-6.0, -3.6, 23.45], [-5.9, -6.33, 22.75], [-4.24, -7.96, 22.37], [-5.62, -4.37, 21.25], [-4.21, -6.23, 20.74], [-4.24, -8.79, 20.29], [-6.44, -6.7, 20.33], [-6.01, -9.9, 31.33], [-4.28, -0.67, 31.26], [-4.28, -3.39, 30.63], [-6.01, -1.8, 30.27], [-4.28, -10.56, 29.13], [-6.01, -8.92, 28.77], [-6.01, -0.93, 28.06], [-4.28, -2.62, 27.58], [-6.01, -9.86, 26.6], [-4.28, -0.85, 26.13], [-4.28, -3.53, 25.43], [-6.01, -1.83, 24.96], [-4.31, -10.62, 23.93], [-6.07, -8.93, 23.46], [-6.14, -0.88, 22.83], [-4.27, -2.49, 22.37], [-6.25, -9.81, 21.25], [-4.41, -0.47, 21.21], [-4.01, -3.29, 20.1], [-5.74, -1.73, 19.84], [-9.47, -4.54, 31.33], [-7.74, -6.02, 31.26], [-7.74, -8.74, 30.63], [-9.47, -7.15, 30.27], [-7.74, -5.21, 29.13], [-9.47, -3.57, 28.77], [-9.47, -6.28, 28.06], [-7.74, -7.97, 27.58], [-9.47, -4.51, 26.6], [-7.74, -6.2, 26.13], [-7.74, -8.88, 25.43], [-9.47, -7.18, 24.96], [-7.73, -5.33, 24.01], [-9.48, -3.6, 23.45], [-9.54, -6.28, 22.78], [-7.76, -7.82, 22.27], [-9.78, -4.33, 21.25], [-7.7, -5.12, 21.69], [-7.92, -8.66, 20.08], [-8.99, -6.52, 20.33], [-9.47, -9.9, 31.33], [-7.74, -0.67, 31.26], [-7.74, -3.39, 30.63], [-9.47, -1.8, 30.27], [-7.74, -10.56, 29.13], [-9.47, -8.92, 28.77], [-9.47, -0.93, 28.06], [-7.74, -2.62, 27.58], [-9.47, -9.86, 26.6], [-7.74, -0.85, 26.13], [-7.74, -3.53, 25.43], [-9.47, -1.83, 24.96], [-7.77, -10.62, 24.03], [-9.44, -8.92, 23.5], [-9.43, -0.92, 22.84], [-7.75, -2.55, 22.35], [-9.37, -9.84, 21.41], [-7.84, -0.84, 20.78], [-7.52, -3.26, 20.23], [-9.6, -2.13, 19.77], [-2.55, -4.54, 31.33], [-0.82, -6.02, 31.26], [-0.81, -8.74, 30.63], [-2.55, -7.15, 30.27], [-0.82, -5.21, 29.13], [-2.55, -3.57, 28.77], [-2.55, -6.28, 28.06], [-0.82, -7.97, 27.58], [-2.55, -4.51, 26.6], [-0.82, -6.2, 26.13], [-0.82, -8.88, 25.43], [-2.55, -7.18, 24.96], [-0.84, -5.29, 23.99], [-2.55, -3.59, 23.54], [-2.53, -6.31, 22.8], [-0.79, -7.96, 22.29], [-2.62, -4.57, 21.42], [-0.82, -6.21, 20.79], [-0.67, -8.92, 20.11], [-2.44, -7.33, 19.69], [-2.55, -9.9, 31.33], [-0.82, -0.67, 31.26], [-0.81, -3.39, 30.63], [-2.55, -1.8, 30.27], [-0.82, -10.56, 29.13], [-2.55, -8.92, 28.77], [-2.55, -0.93, 28.06], [-0.82, -2.62, 27.58], [-2.55, -9.86, 26.6], [-0.82, -0.85, 26.13], [-0.82, -3.53, 25.43], [-2.55, -1.83, 24.96], [-0.76, -10.62, 23.99], [-2.49, -8.95, 23.49], [-2.49, -0.86, 22.8], [-0.82, -2.51, 22.37], [-2.44, -9.76, 21.29], [-0.58, -0.72, 20.85], [-1.16, -3.34, 20.18], [-2.61, -1.5, 20.5]], "relaxed_positions_A": [[-1.62, -0.64, 7.07], [-2.56, -2.28, 7.67], [-5.2, -4.51, 7.95], [-7.19, -4.34, 7.86], [-5.17, -0.99, 8.32], [-4.2, -2.96, 8.87], [-1.59, -2.11, 9.44], [-2.6, -3.94, 9.97], [-2.61, -0.6, 10.36], [-4.63, -0.63, 10.37], [-5.19, -2.67, 10.77], [-4.18, -4.5, 11.33], [-6.78, -3.67, 11.86], [-5.19, -0.15, 12.41], [-2.6, -2.2, 12.82], [-4.64, -2.2, 12.82], [-5.2, -4.25, 13.23], [-1.58, -0.72, 13.77], [-6.78, -5.26, 14.3], [-5.19, -1.73, 14.87], [-2.6, -3.78, 15.24], [-4.64, -3.78, 15.27], [-2.59, -0.48, 15.67], [-1.57, -2.3, 16.16], [-4.2, -1.46, 16.79], [-5.2, -3.37, 17.36], [-7.83, -5.32, 17.75], [-2.01, -0.03, 17.65], [-2.57, -2.1, 18.05], [-6.85, -3.78, 18.49], [-9.41, -6.0, 7.07], [-10.35, -7.64, 7.67], [-2.6, -9.87, 7.95], [-4.59, -9.69, 7.86], [-2.57, -6.35, 8.32], [-1.61, -8.31, 8.87], [-9.37, -7.46, 9.44], [-0.0, -9.29, 9.97], [-0.01, -5.96, 10.36], [-2.04, -5.98, 10.37], [-2.59, -8.03, 10.77], [-1.58, -9.85, 11.33], [-4.18, -9.02, 11.86], [-2.6, -5.51, 12.41], [0.0, -7.55, 12.82], [-2.04, -7.55, 12.82], [-2.6, -9.6, 13.23], [-9.37, -6.08, 13.77], [-4.18, -10.61, 14.31], [-2.6, -7.08, 14.88], [0.0, -9.11, 15.29], [-2.03, -9.13, 15.27], [-0.0, -5.82, 15.66], [-9.37, -7.63, 16.23], [-1.6, -6.81, 16.75], [-2.62, -8.75, 17.33], [-5.28, 0.03, 17.72], [-9.83, -5.32, 17.62], [-0.01, -7.3, 18.14], [-4.28, -9.16, 18.45], [-6.82, -0.64, 7.07], [-7.75, -2.28, 7.67], [-0.0, -4.51, 7.95], [-2.0, -4.34, 7.86], [-10.36, -0.99, 8.32], [-9.4, -2.96, 8.87], [-6.78, -2.11, 9.44], [-7.79, -3.94, 9.97], [-7.8, -0.6, 10.36], [-9.83, -0.63, 10.37], [-10.38, -2.67, 10.77], [-9.37, -4.5, 11.33], [-1.58, -3.67, 11.86], [0.0, -0.15, 12.41], [-7.79, -2.2, 12.82], [-9.83, -2.2, 12.82], [-0.0, -4.25, 13.22], [-6.77, -0.72, 13.76], [-1.58, -5.26, 14.3], [0.0, -1.72, 14.85], [-7.78, -3.77, 15.25], [-9.82, -3.77, 15.23], [-7.8, -0.46, 15.62], [-6.76, -2.29, 16.18], [-9.4, -1.41, 16.71], [-0.0, -3.33, 17.27], [-2.65, -5.34, 17.75], [-7.27, -10.68, 17.59], [-7.79, -2.0, 18.02], [-1.57, -3.81, 18.43], [-4.22, -6.0, 7.07], [-5.15, -7.64, 7.67], [-7.79, -9.87, 7.95], [-9.79, -9.69, 7.86], [-7.77, -6.35, 8.32], [-6.8, -8.31, 8.87], [-4.18, -7.46, 9.44], [-5.2, -9.29, 9.97], [-5.2, -5.96, 10.36], [-7.23, -5.98, 10.37], [-7.79, -8.03, 10.77], [-6.77, -9.85, 11.33], [-9.37, -9.02, 11.86], [-7.79, -5.51, 12.41], [-5.19, -7.55, 12.82], [-7.23, -7.55, 12.82], [-7.8, -9.59, 13.22], [-4.18, -6.08, 13.78], [-9.38, -10.59, 14.29], [-7.79, -7.08, 14.88], [-5.2, -9.12, 15.25], [-7.24, -9.12, 15.24], [-5.2, -5.84, 15.68], [-4.17, -7.66, 16.21], [-6.82, -6.83, 16.8], [-7.85, -8.72, 17.31], [-0.01, -10.66, 17.8], [-4.64, -5.38, 17.63], [-5.22, -7.38, 18.14], [-9.39, -9.07, 18.67], [-5.99, -4.55, 31.39], [-4.26, -6.02, 31.33], [-4.26, -8.74, 30.69], [-5.99, -7.15, 30.33], [-4.26, -5.21, 29.19], [-5.99, -3.57, 28.83], [-5.99, -6.29, 28.12], [-4.26, -7.98, 27.64], [-5.99, -4.51, 26.66], [-4.26, -6.21, 26.2], [-4.26, -8.88, 25.49], [-5.99, -7.18, 25.02], [-4.23, -5.28, 24.04], [-6.01, -3.62, 23.5], [-5.86, -6.35, 22.82], [-4.23, -7.99, 22.38], [-5.59, -4.39, 21.3], [-4.2, -6.28, 20.79], [-4.16, -8.84, 20.31], [-6.45, -6.67, 20.31], [-5.99, -9.9, 31.39], [-4.26, -0.67, 31.33], [-4.26, -3.39, 30.69], [-5.99, -1.8, 30.33], [-4.26, -10.56, 29.19], [-5.99, -8.93, 28.83], [-5.99, -0.93, 28.12], [-4.26, -2.62, 27.64], [-5.99, -9.86, 26.66], [-4.26, -0.85, 26.2], [-4.26, -3.53, 25.49], [-5.99, -1.83, 25.02], [-4.3, -10.62, 23.99], [-6.04, -8.93, 23.5], [-6.08, -0.88, 22.87], [-4.28, -2.49, 22.42], [-6.18, -9.83, 21.28], [-4.41, -0.58, 21.07], [-4.06, -3.18, 20.15], [-5.83, -1.77, 19.85], [-9.45, -4.55, 31.39], [-7.72, -6.02, 31.33], [-7.72, -8.74, 30.69], [-9.45, -7.15, 30.33], [-7.72, -5.21, 29.19], [-9.46, -3.57, 28.83], [-9.46, -6.29, 28.12], [-7.72, -7.98, 27.64], [-9.46, -4.51, 26.66], [-7.72, -6.21, 26.2], [-7.72, -8.88, 25.49], [-9.46, -7.18, 25.02], [-7.72, -5.33, 24.05], [-9.44, -3.61, 23.5], [-9.55, -6.29, 22.84], [-7.75, -7.81, 22.31], [-9.74, -4.34, 21.27], [-7.67, -5.2, 21.72], [-7.83, -8.68, 20.14], [-9.0, -6.59, 20.37], [-9.45, -9.9, 31.39], [-7.72, -0.67, 31.33], [-7.72, -3.39, 30.69], [-9.45, -1.8, 30.33], [-7.72, -10.56, 29.19], [-9.46, -8.93, 28.83], [-9.46, -0.93, 28.12], [-7.72, -2.62, 27.64], [-9.46, -9.86, 26.66], [-7.72, -0.85, 26.2], [-7.72, -3.53, 25.49], [-9.46, -1.83, 25.02], [-7.73, -10.61, 24.06], [-9.43, -8.92, 23.55], [-9.4, -0.93, 22.9], [-7.73, -2.56, 22.37], [-9.3, -9.85, 21.46], [-7.82, -0.88, 20.81], [-7.59, -3.33, 20.24], [-9.6, -2.09, 19.75], [-2.53, -4.55, 31.39], [-0.8, -6.02, 31.33], [-0.8, -8.74, 30.69], [-2.53, -7.15, 30.33], [-0.8, -5.21, 29.19], [-2.53, -3.57, 28.83], [-2.53, -6.29, 28.12], [-0.8, -7.98, 27.64], [-2.53, -4.51, 26.66], [-0.8, -6.21, 26.2], [-0.8, -8.88, 25.49], [-2.53, -7.18, 25.02], [-0.83, -5.27, 24.03], [-2.54, -3.57, 23.56], [-2.53, -6.29, 22.84], [-0.78, -7.95, 22.33], [-2.64, -4.56, 21.41], [-0.82, -6.21, 20.82], [-0.61, -8.93, 20.15], [-2.42, -7.31, 19.67], [-2.53, -9.9, 31.39], [-0.8, -0.67, 31.33], [-0.8, -3.39, 30.69], [-2.53, -1.8, 30.33], [-0.8, -10.56, 29.19], [-2.53, -8.93, 28.83], [-2.53, -0.93, 28.12], [-0.8, -2.62, 27.64], [-2.53, -9.86, 26.66], [-0.8, -0.85, 26.2], [-0.8, -3.53, 25.49], [-2.53, -1.83, 25.02], [-0.76, -10.62, 24.03], [-2.49, -8.96, 23.53], [-2.5, -0.87, 22.84], [-0.8, -2.52, 22.43], [-2.39, -9.79, 21.33], [-0.53, -0.71, 20.92], [-1.12, -3.32, 20.23], [-2.53, -1.51, 20.54]], "largest_force_eV_per_A": 0.059}, "notes_on_the_results": {"warnings": ["The joined cell has rearranged, moving an atom of Ni in NiSi by 1.3 Å, and another search could end elsewhere."]}, "run_times": ["structure search with the learned potential PET-MAD and D3 (240 atoms): 307 s on 16 vCPUs (AMD EPYC).", "r²SCAN+rVV10 relaxation of a slab in our DFT code, 3 runs (120 to 240 atoms): 112 to 1,100 s each on 16 vCPUs (Intel Xeon).", "r²SCAN+rVV10 single point of a slab in our DFT code (240 atoms): 314 s on 60 vCPUs (Intel Xeon).", "r²SCAN+rVV10 single point of a slab in our DFT code, 2 runs (120 atoms): 90 to 194 s each on 16 vCPUs (Intel Xeon)."]}